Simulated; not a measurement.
{"formula": "Ba2SnS4", "space_group": "P2_1/c", "property": "effective masses", "method": {"name": "r²SCAN+rVV10 without spin–orbit coupling or phonons, as the bare bands' conductivity masses, averaged over each edge's carriers at 300 K", "program": "The DFT code and BoltzTraP2 26.3.1", "known_error": "We have no test on bands as narrow as its holes', whose masses depend strongly on the functional, and whose real carriers often hop as small polarons, while in our tests the electrons' masses of 12 semiconductors were 8% off HSE06's."}, "notes": ["A carrier's mass is the harmonic mean over directions.", "The distance to the next band is the least at one k-point, among the states within 0.1 eV of the edge.", "Spin–orbit coupling on its heavy atoms can change the masses markedly.", "The remaining notes are on the crystal's structure and ground state.", "The gap in r²SCAN+rVV10 is typically 20 to 30% too narrow, by our tests."], "values": {"electron_mass_mₑ": 0.52, "electron_masses_by_direction_mₑ": {"at 6° from [101]": 0.4, "along b": 0.5, "at 15° from [10−1]": 0.8}, "electron_density_of_states_mass_mₑ": 0.5, "effective_density_of_conduction_states_at_300_K_per_cm3": 8.9e+18, "conduction_bottom_at": "Γ", "distance_to_the_next_conduction_band_eV": 0.27, "hole_mass_mₑ": 3.9, "hole_masses_by_direction_mₑ": {"along b": 2.5, "at 7° from a": 3.4, "at 7° from the normal to the ab plane": 14}, "hole_density_of_states_mass_mₑ": 5.4, "effective_density_of_valence_states_at_300_K_per_cm3": 3.1e+20, "valence_top_at": "Γ", "distance_to_the_next_valence_band_eV": 0.0}, "structure": {"cell": {"a": 8.543, "b": 8.488, "c": 11.998, "beta": 112.59}, "sites": [["Ba", "4e", 0.0434, 0.2018, 0.3519], ["Ba", "4e", 0.4289, 0.1264, 0.1653], ["Sn", "4e", 0.2991, 0.6871, 0.9901], ["S", "4e", 0.0885, 0.6142, 0.4422], ["S", "4e", 0.2425, 0.0167, 0.6089], ["S", "4e", 0.2711, 0.5979, 0.7944], ["S", "4e", 0.4291, 0.1931, 0.9026]], "relaxed_in": "r²SCAN+rVV10", "starting_structure": "a calculated one from the Materials Project"}, "ground_state": {"method": "r²SCAN+rVV10", "program": "dft", "energy_above_hull_meV_per_atom": 0, "magnetic_order": "none"}, "run_times": {"this_property": ["r²SCAN+rVV10 single point with band energies, 5 runs (28 atoms, 12 k-points): from 16 s (bands at 26 k-points) to 1.7 min (bands at 320 k-points) on 16 vCPUs, summing to 5.4 min.", "BoltzTraP2, band interpolation and Boltzmann transport (28 atoms, 7 bands, 432 irreducible k-points): 4 s on 4 vCPUs (AMD EPYC).", "Together these used 87 vCPU-minutes."]}}